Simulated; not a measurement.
{"formula": "CaMg2BiN", "space_group": "P4/mmm", "property": "band gap", "method": {"name": "HSE06, without phonons or spin–orbit coupling, but for the values that name the coupling", "program": "dft"}, "notes": ["The change that spin–orbit coupling makes to the gap is from HSE06 made self-consistent with it.", "In our tests on 16 gaps under 4 eV, HSE06 with the coupling was 0.2 eV narrower than measured on average, and it can be 1 eV narrower in an ionic crystal."], "caution": "Some of these results are doubtful; see the notes after them.", "structure": {"cell": {"a": 4.439, "c": 4.856}, "sites": [["Ca", "1a", 0, 0, 0], ["Mg", "2e", 0, 0.5, 0.5], ["Bi", "1c", 0.5, 0.5, 0], ["N", "1b", 0, 0, 0.5]], "relaxed_in": "r²SCAN", "starting_structure": "a calculated one from the Alexandria database"}, "values": {"band_gap_eV": 0.12, "gap_type": "direct", "valence_top_at": "Γ", "conduction_bottom_at": "Γ", "least_direct_gap_eV": 0.12, "band_gap_with_spin_orbit_eV": 0.0}, "ground_state": {"method": "r²SCAN", "program": "dft", "energy_above_hull_meV_per_atom": 102, "band_gap_eV": 0.0, "band_gap_with_spin_orbit_eV": 0.0, "magnetic_order": "none"}, "notes_on_the_results": {"notes": ["With the coupling, any gap is under 0.05 eV.", "The remaining notes are on the crystal's structure and ground state.", "The ground state's bands, in r²SCAN, touch or overlap only slightly, and that functional can close a real gap."], "on_the_method": {"known_error": "In our tests on 27 semiconductors to which it gave under 1 eV, HSE06 missed the measured gap by 0.2 eV on average."}}, "run_times": {"this_property": ["HSE06 single point with band energies, 4 runs (5 atoms, 216 k-points): from 17 s (bands at 1 k-point) to 24 s (bands at 3 k-points) on 16 vCPUs (AMD EPYC), summing to 80 s.", "HSE06+SOC single point with band energies (5 atoms, 216 k-points, bands at 2 k-points): 76 s on 16 vCPUs (AMD EPYC).", "Together these used 42 vCPU-minutes."]}}